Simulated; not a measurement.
{"formula": "Rb3Sr2BiO6", "space_group": "C2/m", "property": "electric field gradients and quadrupole couplings", "method": {"name": "r²SCAN", "program": "dft", "known_error": "In our tests on 74 crystals, 83 quadrupole couplings of various elements lay typically 10% from the measured ones, and within 25% four times in five, though small ones can be far off."}, "notes": ["The gradients are for atoms at rest. Vzz is the tensor's principal value of largest size. A coupling is the size of eQVzz/h, for the isotope's tabulated quadrupole moment Q (Stone, IAEA, INDC(NDS)-0833, 2021, and for Bi arXiv:2503.19488). A site's number counts its element's sites in the structure's order. The gradients are calculated with harder PAW data than usual, which can change the gradients at elements other than Bi by about a tenth.", "Spin–orbit coupling is left out, which can move the gradients at and beside Bi. In our tests it moved some heavy elements' by next to nothing, and Bi's in Bi₂Se₃ by over half.", "The remaining notes are on the crystal's structure and ground state.", "The gap in r²SCAN is typically 20 to 30% too narrow, by our tests."], "structure": {"cell": {"a": 6.271, "b": 10.845, "c": 6.818, "beta": 107.88}, "sites": [["Rb", "2a", 0, 0, 0], ["Rb", "4g", 0, 0.3309, 0], ["Sr", "4h", 0, 0.1665, 0.5], ["Bi", "2d", 0, 0.5, 0.5], ["O", "4i", 0.2743, 0, 0.6864], ["O", "8j", 0.206, 0.3557, 0.6842]], "relaxed_in": "r²SCAN", "starting_structure": "a guess, made by putting other elements into a known structure and scaling its cell"}, "values": {"sites": {"Rb1": {"Vzz_1e21_V_per_m2": -14.7, "asymmetry": 0.18, "isotope": "87Rb", "quadrupole_coupling_size_MHz": 47.5, "highest_NQR_line_MHz": 23.9}, "Rb2": {"Vzz_1e21_V_per_m2": -11.3, "asymmetry": 0.14, "isotope": "87Rb", "quadrupole_coupling_size_MHz": 36.6, "highest_NQR_line_MHz": 18.4}, "Sr": {"Vzz_1e21_V_per_m2": 9.59, "asymmetry": 0.04, "isotope": "87Sr", "quadrupole_coupling_size_MHz": 70.7, "highest_NQR_line_MHz": 11.8}, "Bi": {"Vzz_1e21_V_per_m2": 4.85, "asymmetry": 0.19, "Vzz_axis": "at 59° to its shortest bond (to O)", "isotope": "209Bi", "quadrupole_coupling_size_MHz": 49.5, "highest_NQR_line_MHz": 8.22}, "O1": {"Vzz_1e21_V_per_m2": 10.3, "asymmetry": 0.03, "isotope": "17O", "quadrupole_coupling_size_MHz": 6.4, "highest_NQR_line_MHz": 1.92}, "O2": {"Vzz_1e21_V_per_m2": 10.5, "asymmetry": 0.04, "isotope": "17O", "quadrupole_coupling_size_MHz": 6.47, "highest_NQR_line_MHz": 1.94}}}, "ground_state": {"method": "r²SCAN", "program": "dft", "energy_above_hull_meV_per_atom": 0, "magnetic_order": "none"}, "notes_on_the_results": {"notes": ["By Löwdin's projections, Bi's p orbital along the axis of Vzz holds 0.60 electrons, and the two across it 0.57 each on average. These counts move charge from anions to cations, so they compare only between sites with like neighbours, and to about 0.03 electron. In our tests an imbalance of under 0.2 electron followed the gradient poorly."]}, "run_times": {"this_property": ["r²SCAN single point with electric field gradients (12 atoms, 180 k-points, 800 eV cutoff): 41 s on 4 vCPUs (Intel Xeon).", "r²SCAN single point (12 atoms, 180 k-points): 25 s on 4 vCPUs (Intel Xeon).", "Together these used 4.4 vCPU-minutes."]}}